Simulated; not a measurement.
{"formula": "Sr3ZnPtO6", "space_group": "R-3c", "property": "electronic permittivity and Born charges", "method": {"name": "HSE06 perturbation theory, with the ions held, on the structure from r²SCAN", "program": "dft", "known_error": "In our tests of HSE06 on 19 crystals without moments, the electronic permittivity was typically 2% from the measured one, and at worst 35% too low."}, "notes": ["The indices and the reflectance, at normal incidence, hold well below the gap and above the vibrations, and the polarisability is by Clausius and Mossotti's relation. A single permittivity is a mean over directions, and the single index and the reflectance follow from the mean electronic permittivity. The principal indices are listed lowest first, and the birefringence is their spread.", "Tensors have x along a and y in the plane of a and b, and a Born tensor is that of the atom at its site's listed position, with a row for each direction of the field.", "The structure's stability wasn't tested in HSE06.", "The values leave out spin–orbit coupling.", "The remaining notes are on the crystal's structure and ground state.", "In our tests on compounds of Rh, Ir, Pd, Pt or Au with oxygen or a halogen, the gap in r²SCAN was typically 30 to 50% narrower than HSE06's, which may itself be too wide."], "structure": {"cell": {"a": 9.6, "c": 11.244}, "sites": [["Sr", "18e", 0.3642, 0, 0.25], ["Zn", "6a", 0, 0, 0.25], ["Pt", "6b", 0, 0, 0], ["O", "36f", 0.0203, 0.1728, 0.3861]], "relaxed_in": "r²SCAN", "starting_structure": "a measured one from the Crystallography Open Database"}, "values": {"electronic_permittivity": 4.11, "refractive_index": 2.03, "principal_refractive_indices": [1.98, 1.98, 2.119], "birefringence": 0.139, "reflectance_below_the_gap": 0.115, "electronic_polarisability_Å3_per_formula_unit": 18.2, "electronic_permittivity_tensor": [[3.92, 0, 0], [0, 3.92, 0], [0, 0, 4.49]], "born_charges_e": [{"site": "Sr", "mean": 2.64, "tensor": [[2.71, 0, 0], [0, 2.91, 0.34], [0, 0.29, 2.32]]}, {"site": "Zn", "mean": 2.14, "tensor": [[1.44, 0, 0], [0, 1.44, 0], [0, 0, 3.55]]}, {"site": "Pt", "mean": 2.28, "tensor": [[1.92, 0.01, 0], [-0.01, 1.92, 0], [0, 0, 2.99]]}, {"site": "O", "mean": -2.06, "tensor": [[-1.66, 0.47, -0.23], [0.37, -2.27, 0.5], [-0.3, 0.58, -2.25]]}]}, "ground_state": {"method": "r²SCAN", "program": "dft", "energy_above_hull_meV_per_atom": 0, "magnetic_order": "none"}, "notes_on_the_results": {"notes": ["The field's k-mesh was a little too coarse. So the response is corrected by two thirds of the change that r²SCAN shows from that mesh to a converged one, since HSE06's electronic permittivity changed by about that share in our tests. Uncorrected, its mean is 4.10."]}, "run_times": {"this_property": ["HSE06 single point (22 atoms, 3×3×3 k-mesh): 41 s on 16 vCPUs (AMD EPYC).", "HSE06 DFPT permittivity and Born charges with their ground state (22 atoms, 3×3×3 k-mesh): 5.4 min on 16 vCPUs (AMD EPYC).", "r²SCAN DFPT permittivity and Born charges with their ground state, 2 runs (22 atoms): 45 s (3×3×3 k-mesh) and 3.6 min (32 k-points, 144-point k-mesh for the field's response in a reduced basis) on 16 vCPUs.", "Together these used 2.8 vCPU-hours."]}}